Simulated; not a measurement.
{"formula": "NaY3Te4", "space_group": "Cmmm", "property": "relaxed structure and formation energy", "method": {"name": "r²SCAN+rVV10", "program": "dft"}, "notes": ["A learned potential took the relaxation's first steps, and DFT finished it. No distortion of lower symmetry was looked for, except any that an order of spins or orbitals brings, so the crystal may be unstable against one.", "The values with spin–orbit coupling rest on a further run, with no atom moved. All the others leave it out.", "The hull is built from a list of measured and predicted phases of these elements, in the same method. Most of those were relaxed by a learned potential and then loosely by DFT, which in a few left the potential's cell as it was.", "In our tests the cohesive energies of 22 transition metals missed by 0.4 eV per atom on average, and a compound carries its elements' errors in proportion.", "The states at the Fermi level are averaged over about 0.1 eV.", "A label such as Y1 counts that element's sites, in the structure's order.", "The formation energy is relative to bcc Na, hcp Y (ferromagnetic in r²SCAN+rVV10, unlike the real metal; the moments lower that metal by about 40 meV per Y atom) and trigonal Te.", "Our list of phases has no other structure of this formula, so none was compared."], "structure": {"cell": {"a": 8.792, "b": 12.334, "c": 4.337}, "sites": [["Na", "2a", 0, 0, 0], ["Y", "2b", 0.5, 0, 0], ["Y", "4f", 0.25, 0.25, 0.5], ["Te", "4h", 0.2517, 0, 0.5], ["Te", "4i", 0, 0.2494, 0]], "relaxed_in": "r²SCAN+rVV10", "before_relaxation": {"source": "a calculated one from the Alexandria database", "space_group": "Cmmm", "cell": {"a": 8.878, "b": 12.43, "c": 4.36}, "sites": [["Na", "2a", 0, 0, 0], ["Y", "2b", 0.5, 0, 0], ["Y", "4f", 0.25, 0.25, 0.5], ["Te", "4h", 0.2528, 0, 0.5], ["Te", "4i", 0, 0.2499, 0]]}}, "values": {"formation_energy_eV_per_atom": -1.572, "energy_above_hull_meV_per_atom": 6, "cohesive_energy_eV_per_atom": 4.59, "band_gap_eV": 0.0, "states_at_fermi_level_per_eV_per_atom": 0.38, "unenhanced_sommerfeld_coefficient_mJ_per_K2_per_mol_of_atoms": 0.89, "density_g_per_cm3": 5.65, "volume_Å3_per_atom": 29.4, "magnetic_order": "none", "formation_energy_with_spin_orbit_eV_per_atom": -1.563, "band_gap_with_spin_orbit_eV": 0.0, "states_at_fermi_level_with_spin_orbit_per_eV_per_atom": 0.38, "dimensions_of_bonding": 3, "is_polar": false, "nearest_neighbours_Å": {"Na–Te": 3.08, "Y–Te": 3.08}, "neighbours": {"Na": "6 Te (2 at 3.08 and 4 at 3.10 Å) [NaTe₆ octahedron]", "Y1": "6 Te (4 at 3.08 and 2 at 3.09 Å) [YTe₆ octahedron]", "Y2": "6 Te (2 at 3.08 and 4 at 3.09 Å) [YTe₆ octahedron]", "Te1": "4 Y at 3.08 Å and 2 Na at 3.10 Å", "Te2": "1 Na at 3.08 Å and 5 Y at 3.09 Å"}, "lowest_mixture_of_other_formulas": [{"formula": "YTe", "space_group": "P6_3/mmc", "share_of_atoms": 0.5, "formation_energy_eV_per_atom": -1.578, "structure_is_by_analogy": true}, {"formula": "NaYTe2", "space_group": "R-3m", "share_of_atoms": 0.5, "formation_energy_eV_per_atom": -1.577, "structure_is_by_analogy": true}], "energy_above_that_mixture_meV_per_atom": 6}, "notes_on_the_results": {"notes": ["Through its 6 Te, Na shares edges with 2 Na and 10 Y, and corners with 6 Y. Through its 6 Te, Y1 shares edges with 2 Na and 10 Y, and corners with 6 Na. Through its 6 Te, Y2 shares edges with 4 Na and 8 Y, and corners with 6 Y (Y–Te–Y 179 to 180°).", "The YTe in the mixture lies 35 meV per atom below a measured form, which is in space group Fm-3m (COD 9008769).", "The relaxed crystal is itself among the listed phases, one from Alexandria.", "No lower state came from starting with parallel spins. The first, coarse run had moments, which died in the relaxation."], "on_the_method": {"known_error": "On compounds with a large volume per atom in our tests, it missed measured formation enthalpies by 0.06 eV per atom and volumes by 1.7% on average. Its competing phases and elements may have used any of our builds. Put on one zero, their energies agreed within 0.13 meV per atom in nine of ten, but about one magnetic run in fifty ended in another state."}}, "run_times": {"relaxation_and_ground_state": ["The learned potential PET-MAD, first guess at the structure, which DFT may not use (8 atoms): 9 s on 4 vCPUs (AMD EPYC).", "r²SCAN+rVV10 single point, 4 runs (8 atoms): from 8 s (128 k-points, light settings) to 16 s (48 k-points, spin-polarised) on 4 vCPUs (Intel Xeon), summing to 52 s.", "r²SCAN+rVV10 single point (8 atoms, 384 k-points): 7 s on 16 vCPUs (Intel Xeon).", "r²SCAN+rVV10 relaxation, 3 runs (8 atoms, 4 steps): from 12 s (150 k-points, spin-polarised) to 24 s (384 k-points) on 16 vCPUs (Intel Xeon), summing to 50 s.", "r²SCAN+rVV10 single point with band energies (8 atoms, 224 k-points, bands at 183 k-points): 18 s on 16 vCPUs (Intel Xeon).", "r²SCAN+rVV10 single point with density of states (8 atoms, 105 k-points, 840-point k-mesh for the density of states): 18 s on 16 vCPUs (Intel Xeon).", "r²SCAN+rVV10+SOC single point with density of states (8 atoms, 105 k-points, 840-point k-mesh for the density of states): 22 s on 16 vCPUs (Intel Xeon).", "Together these used 35 vCPU-minutes."]}}